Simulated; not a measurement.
{"formula": "Zr2ON2", "space_group": "P1", "property": "elastic stiffness", "method": {"name": "r²SCAN, from the stresses under strains of about 1% with the atoms relaxed, at 0 K", "program": "dft", "known_error": "In our tests of r²SCAN on semiconductors and insulators without moments, the bulk modulus was typically 6% from the measured one (167 crystals), and the shear modulus 4%, mostly too high (57)."}, "notes": ["The constants are the independent ones, in Voigt's notation, with x along a and y in the plane of a and b.", "The first three moduli are a polycrystal's, as Hill's means of Reuss's and Voigt's bounds, and they give the sound speeds and the Debye temperature. The hydrostatic bulk modulus is a single crystal's, in the limit of zero pressure. The minimum conductivity is Cahill's estimate of what vibrations alone would carry in the same solid fully disordered, at high temperature, and isn't the crystal's.", "An elastically stable crystal can still have unstable vibrations.", "The remaining notes are on the crystal's structure and ground state.", "The gap in r²SCAN is typically 20 to 30% too narrow, by our tests."], "structure": {"cell": {"a": 8.761, "b": 8.791, "c": 8.792, "alpha": 109.59, "beta": 109.48, "gamma": 109.22}, "sites": [["Zr", "1a", 0, 0, 0], ["Zr", "1a", 0.0064, 0.5044, 0.5027], ["Zr", "1a", 0.0368, 0.2854, 0.8138], ["Zr", "1a", 0.2151, 0.2425, 0.535], ["Zr", "1a", 0.2419, 0.0328, 0.7836], ["Zr", "1a", 0.2593, 0.5441, 0.2823], ["Zr", "1a", 0.2909, 0.8202, 0.0354], ["Zr", "1a", 0.4684, 0.7853, 0.7483], ["Zr", "1a", 0.4953, 0.5599, 0.0691], ["Zr", "1a", 0.5051, 0.0651, 0.5665], ["Zr", "1a", 0.5304, 0.2753, 0.3072], ["Zr", "1a", 0.7154, 0.7514, 0.5435], ["Zr", "1a", 0.7502, 0.5302, 0.7932], ["Zr", "1a", 0.7606, 0.0516, 0.2936], ["Zr", "1a", 0.7913, 0.3319, 0.0431], ["Zr", "1a", 0.9702, 0.7902, 0.256], ["O", "1a", 0.0163, 0.2624, 0.0598], ["O", "1a", 0.0237, 0.7594, 0.0213], ["O", "1a", 0.2686, 0.4997, 0.5251], ["O", "1a", 0.4834, 0.3163, 0.5491], ["O", "1a", 0.5272, 0.7966, 0.0163], ["O", "1a", 0.5295, 0.0645, 0.8353], ["O", "1a", 0.7661, 0.8088, 0.3312], ["O", "1a", 0.7989, 0.5439, 0.5606], ["N", "1a", 0.027, 0.5778, 0.2982], ["N", "1a", 0.2115, 0.7601, 0.7532], ["N", "1a", 0.2248, 0.9924, 0.5147], ["N", "1a", 0.239, 0.5702, 0.0483], ["N", "1a", 0.28, 0.0764, 0.0576], ["N", "1a", 0.3011, 0.307, 0.821], ["N", "1a", 0.4841, 0.4934, 0.276], ["N", "1a", 0.4897, 0.8053, 0.5173], ["N", "1a", 0.5153, 0.0235, 0.3209], ["N", "1a", 0.7125, 0.5295, 0.0155], ["N", "1a", 0.7174, 0.7687, 0.7971], ["N", "1a", 0.7352, 0.2592, 0.2359], ["N", "1a", 0.7827, 0.2953, 0.7754], ["N", "1a", 0.9771, 0.0006, 0.7359], ["N", "1a", 0.9836, 0.2763, 0.5563], ["N", "1a", 0.9903, 0.0437, 0.25]], "relaxed_in": "r²SCAN", "starting_structure": "a calculated one from the Materials Project"}, "values": {"bulk_modulus_GPa": 212, "shear_modulus_GPa": 99.1, "young_modulus_GPa": 257, "poisson_ratio": 0.3, "elastically_stable": true, "elastic_constants_GPa": {"C11": 346, "C12": 140, "C13": 144, "C22": 346, "C23": 148, "C33": 349, "C44": 101, "C55": 96.6, "C66": 96.8, "C14": -0.2, "C15": 0.7, "C16": 0.6, "C24": 1.5, "C25": 3.2, "C26": -6.4, "C34": 2.8, "C35": 1.5, "C36": 9.2, "C45": 6.2, "C46": -0.4, "C56": -0.5}, "density_g_per_cm3": 5.76, "hydrostatic_bulk_modulus_GPa": 212, "bulk_modulus_bounds_GPa": [212, 212], "shear_modulus_bounds_GPa": [98.9, 99.4], "universal_anisotropy_index": 0.03, "bulk_over_shear_modulus": 2.14, "young_moduli_along_x_y_z_GPa": [265, 260, 260], "linear_compressibilities_along_x_y_z_per_TPa": [1.61, 1.58, 1.53], "longitudinal_sound_speed_km_per_s": 7.73, "transverse_sound_speed_km_per_s": 4.15, "mean_sound_speed_km_per_s": 4.63, "debye_temperature_K": 586, "minimum_lattice_thermal_conductivity_W_per_m_K": 1.6}, "ground_state": {"method": "r²SCAN", "program": "dft", "energy_above_hull_meV_per_atom": 0, "magnetic_order": "none"}, "run_times": {"this_property": ["r²SCAN relaxation in a fixed cell for the elastic constants, 13 runs (40 atoms, 48 k-points): from 52 s to 2.5 min (both of those: 5 steps) on 16 vCPUs, summing to 22 min."]}}